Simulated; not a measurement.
{"formula": "ScPt9Sb2", "space_group": "P4/mmm", "property": "orbital make-up of the electronic states", "method": {"name": "r²SCAN, with Löwdin's projections of the states", "program": "our DFT code", "known_error": "In our tests on 61 crystals, our DFT code and VASP agreed within 0.05 eV on a centre and 1 point on a share nine times in ten, but another choice of orbitals often changes a share by 10 to 60% of itself, and typically moves a centre by 0.1 eV, or by 0.3 for an early metal's d and 0.7 for a metal's p."}, "notes": ["Our DFT code projects the states on free atoms' orbitals, made orthogonal by Löwdin's method, and our own script averages over energy, so counts and shares are approximate.", "A shell's centre is the mean energy of the middle 80% of its filled states, over all its element's atoms, and its marks are the means around their 10% and 90% points. Its count includes its share of the bonds, so a formally empty shell has one too.", "Energies are from the Fermi level, and states are counted down to −12 eV, or −17 for Sc 3d, Sb 5s and Sb 5p. A shell may have gaps between its marks, so its centre is a mean and needn't be a level. Weight in a distant band can pull a mark far out, and the centre too.", "Densities of states are of both spins, and are converged to about 5%, except beside narrow peaks and in dips. Those at the Fermi level are averaged over about 0.1 eV, so beside a steep edge they take in its tail.", "The rest of the states lies in shells that aren't named, such as most elements' outer s, or in no orbital, as between the atoms. Most metals' empty p shells aren't projected on, so their neighbours' counts and shares take in part of that weight.", "The d shell of Sc is wide enough to take in part of the neighbours' states, so its weight in the filled states and at the Fermi level can be too high.", "These states are calculated without spin–orbit coupling, which would split Pt 5d and Sb 5p."], "values": {"filled_shells": {"Sc 3d": {"electrons_per_atom": 1.8, "centre_eV": -3.62, "lower_mark_eV": -6.2, "upper_mark_eV": -1.6}, "Pt 5d": {"electrons_per_atom": 9.0, "centre_eV": -3.73, "lower_mark_eV": -6.1, "upper_mark_eV": -1.4}, "Sb 5s": {"electrons_per_atom": 1.7, "centre_eV": -10.73, "lower_mark_eV": -12.8, "upper_mark_eV": -2.3}, "Sb 5p": {"electrons_per_atom": 3.0, "centre_eV": -6.21, "lower_mark_eV": -8.3, "upper_mark_eV": -2.3}}, "states_at_the_fermi_level_per_eV_per_atom": 0.42, "mean_states_per_eV_per_atom_in_ranges_from_the_fermi_level": {"−1.5 to 0 eV": 0.5, "−0.3 to 0 eV": 0.33, "0 to 0.3 eV": 0.75, "0 to 1.5 eV": 0.55}, "shares_at_the_fermi_level_percent": {"Pt 5d": 67, "Sb 5p": 21, "Sc 3d": 3, "Sb 5s": 3, "the rest": 7}, "states_at_the_fermi_level_per_eV_per_atom_of_its_element": {"Sc 3d": 0.16, "Pt 5d": 0.37, "Sb 5s": 0.067, "Sb 5p": 0.53}}, "structure": {"cell": {"a": 4.019, "c": 12.142}, "sites": [["Sc", "1a", 0, 0, 0], ["Pt", "1c", 0.5, 0.5, 0], ["Pt", "2e", 0, 0.5, 0.5], ["Pt", "2h", 0.5, 0.5, 0.3347], ["Pt", "4i", 0, 0.5, 0.163], ["Sb", "2g", 0, 0, 0.3275]], "relaxed_in": "r²SCAN", "starting_structure": "a calculated one from the Alexandria database"}, "ground_state": {"method": "r²SCAN", "program": "our DFT code", "energy_above_hull_meV_per_atom": 93, "magnetic_order": "none"}, "notes_on_the_results": {"notes": ["Within 1.5 eV of the Fermi level the density of states, per eV and atom and averaged over about 0.1 eV, is highest (0.83) at +0.20 eV. It stays above half of that from −0.03 to +0.83 eV. Within 1.5 eV of the Fermi level it is lowest (0.31) at −0.10 eV."]}, "run_times": {"this_property": ["Our DFT code, r²SCAN single point with density of states (12 atoms, 243 k-points, 1,536-point k-mesh for the density of states): 32 s on 16 vCPUs (Intel Xeon)."]}}